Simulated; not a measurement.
{"material": "amorphous In₄₀Ga₂₆Sn₂₃Zn₁₁ oxide", "family": "amorphous oxide semiconductors", "design": {"base": "In", "second": "Zn", "second_percent": 11, "third": "Sn", "third_percent": 23, "fourth": "Ga", "fourth_percent": 26}, "nominal_atomic_percent": {"Ga": 10.16, "In": 15.62, "O": 60.94, "Sn": 8.98, "Zn": 4.3}, "method": "The learned potential PET-MAD-S 1.6 cooled 6 melts of about 101 atoms (starting temperature 3500 to 4200 K) at 76 to 230 K/ps, with its pressure corrected to DFT's, to 45% of their starting temperature, and then to 300 K in a few ps. r²SCAN+rVV10 then relaxed each glass's atoms and volume at 0 K. Springs kept the hot anions from pairing. So fast a quench leaves more disorder than a real glass has, and the composition may really crystallise or unmix. VASP then calculated the cells in r²SCAN+rVV10 at one k-point, without spin. A cell counts as relaxed if no force is over 0.15 eV/Å. A learned potential proposes how the ions follow a strain or a field, and directions in which it slides are pinned. That can leave one cell's modulus a fifth too high. The moduli are Voigt's averages, an upper bound. Neighbours are counted within 1.32 times the cation's usual distance to its three nearest anions, and their means are over the cations. The mean bond length averages each kind of bond's median. The formation energy is from the elements' crystals and molecules, whose runs had their own cutoff and k-meshes, with no correction. The electrons' responses are plain r²SCAN's. ε∞ is from our DFT code, by perturbation theory on a 3×3×3 mesh, with the cells as VASP had relaxed them. The ions' part of κ is VASP's, with Born charges from a finite field at one k-point. The spectrum is VASP's, of independent electrons on a 3×3×3 mesh, with the empty bands raised by HSE06's shift. Tauc's line is fitted where α is 30,000 to 200,000 per cm, and no gap is given where it ends well below the cells' lowest transitions. The index is at 633 nm, from our DFT code's ε∞, with that spectrum's dispersion.", "check_against_measurements": {"summary": "Against measurements on dense films and bulk glasses of oxides and oxynitrides, this method's mean error, and its root-mean-square error in a change, were: density 1% low and 5% (45 cases); Young's modulus 18% low and 21% (29 cases); index 1% high and 3% (34 cases); dielectric constant κ 3% low and 37% (76 cases); Tauc gap 13% low and 23% (31 cases, and 1 with no value). Over amorphous materials of all sorts, they were 1% high and 2% for 50 bond lengths, and 1% high and 13% for 53 coordination numbers. No formation energy or thermal conductivity was compared. Those cases had ε∞ from VASP's finite field at one k-point, so the index and κ with our DFT code's ε∞ haven't been compared with measurements.", "properties": {"density": {"bar": "met", "least_change_taken_as_resolved": "12%"}, "Young's modulus": {"bar": "missed, with an error in a change of 21% (23% among films), against a bar of 11% and 64% for predicting no change", "least_change_taken_as_resolved": "26%"}, "refractive index": {"bar": "missed, with an error in a change of 4.1% among films, against a bar of 3.5% and 19% for predicting no change", "least_change_taken_as_resolved": "7%"}, "dielectric constant κ": {"bar": "missed, with an error in a change of 37% (45% among films), against a bar of 15% and 90% for predicting no change", "least_change_taken_as_resolved": "57%"}, "mean bond length": {"bar": "missed, with an error in a change of 2.7% among films, against a bar of 2% and 22% for predicting no change", "least_change_taken_as_resolved": "4%"}, "mean coordination number": {"bar": "missed, with an error in a change of 13% (15% among films), against a bar of 10% and 69% for predicting no change", "least_change_taken_as_resolved": "17%"}}}, "density_g_per_cm3": {"mean": 6.364, "standard_error": 0.063, "cells": 5}, "youngs_modulus_gpa": {"mean": 109.125, "standard_error": 3.573, "cells": 5}, "refractive_index": {"mean": 2.1, "standard_error": 0.014, "cells": 4}, "static_dielectric_constant": {"mean": 15.107, "standard_error": 0.87, "cells": 4}, "mean_coordination": {"mean": 5.327, "standard_error": 0.082, "cells": 5}, "mean_bond_length_angstrom": {"mean": 2.064, "standard_error": 0.008, "cells": 5}, "formation_energy_ev_per_atom": {"mean": -1.816, "standard_error": 0.004, "cells": 5}, "reuss_lower_bound_on_youngs_modulus_gpa": 86.216, "neighbours": {"Ga": {"O": {"number": 4.569, "median_distance_angstrom": 1.901}}, "In": {"O": {"number": 5.696, "median_distance_angstrom": 2.159}}, "O": {"Ga": {"number": 0.761, "median_distance_angstrom": 1.901}, "In": {"number": 1.471, "median_distance_angstrom": 2.159}, "Sn": {"number": 0.859, "median_distance_angstrom": 2.062}, "Zn": {"number": 0.32, "median_distance_angstrom": 2.018}}, "Sn": {"O": {"number": 5.844, "median_distance_angstrom": 2.062}}, "Zn": {"O": {"number": 4.667, "median_distance_angstrom": 2.018}}}, "notes_on_the_results": {"remarks": ["1 of the 6 melts showed Bragg peaks at first, and ended amorphous only when cooled again, faster.", "Cell 5 gave no relaxation. The relaxation stalled.", "HSE06's highest filled and lowest empty levels at Γ, which may be a defect's, lie 2.40, 2.43, 2.53, 2.40 eV apart in the cells. It puts the six levels on each side of the gap 1.15 eV further apart, on average, than r²SCAN does.", "No Tauc gap is given, since the fitted line ends below the cells' lowest transitions.", "The cells' own indices are 2.109, 2.100, 2.062, 2.128, and those cells' mean density is 6.331 g/cm³."]}, "run_times": ["r²SCAN response to a field in our DFT code, 4 runs (100 to 102 atoms): 26 to 31 s each on one H100."]}